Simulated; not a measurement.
{"subject": "A step of wet etching: the Hf–N bond of Hf(OH)₃–NHHf(OH)₃, attacked in water by HF₂⁻, with 3 further water molecules", "context": "The cluster is a free molecule that stands for one site of the oxidised surface of a nitride of Hf, with no lattice to hold it. A metal starts with at most four neighbours here, fewer than it has in many solids, and so may react far more easily than its film. Its levels include its uptake of water, which is taken to be fast, so they aren't like for like with a nonmetal's. It can take up only the case's own few waters, which it shares with any second metal, so it may still have too few. The etchant is met in buffered and dilute HF. Clusters and etchants are crossed systematically, so this needn't be a workable etch, and one step's rate isn't a film's etch rate.", "cluster_smiles": "[OH][Hf]([OH])([OH])[NH:2][Hf:1]([OH])([OH])[OH]", "etchant_smiles": "[F-:3].F", "numbered_atoms": "1 is the centre, 2 leaves it, and 3 or an atom like it attacks. Protons on N, O, S and halogens are free to move, so the names are of the starting forms.", "total_charge": -1, "method": {"search": "A learned potential (OrbMol-v2), with a correction for the solvent that we fitted to DFT, searched at random for the complexes, intermediates and saddles, with protons passing directly or by way of the other molecules. It kept only paths on which the named etchant breaks the named bond, though a water may bind the centre too, and which leave the cluster's other bonds whole. So an attack by another of the molecules, on another bond or on a capping group may be faster. It also left out structures with a further bridge to a metal, which can be much lower. Most of that search ran on a quicker network that we taught to copy the potential, which then refined the lowest. A second search tried more of the waters on each metal, and other ways of sharing them and their protons, at the minima and saddles of the likelier paths, and a third did so again at those that then seemed to decide the barrier. DFT converged those that seemed clearly lower, and ωB97M-V chose among them. B3LYP-D4 binds each of a metal's ligands about 10 kJ/mol more weakly than ωB97M-V. That, and its liking for H₃O⁺, were then allowed for in choosing those forms, the paths and the side wells. All structures are closed shells, so no path by way of radicals, or of the solid's own electrons and holes, was searched.", "structures_and_vibrations": "B3LYP-D4 in PySCF, in a C-PCM continuum of water with SMD's radii (but at least 2 Å for metals), then converged the lowest candidates, followed each saddle downhill to both its ends by relaxations in short steps, and gave the vibrations, by differences of its forces. Its basis is def2-SVP on H to F, and def2-TZVP on heavier atoms without the main groups' f functions, with diffuse functions on N, chalcogens and halogens. Every structure, vibration and energy here is from DFT or beyond. ", "energies": "Final energies are single points by PySCF, in the def2-TZVPD basis with density fitting, in SMD's continuum of water at 25 °C, with SMD18's radii for Br and I and at least 2 Å for each metal. Elements past Kr have def2's scalar-relativistic core potentials, and there is no other relativity, no spin–orbit coupling and no counterpoise correction. The second continuum is C-PCM, with 1.2 times the van der Waals radii (1.32 Å for H, and at least 2.4 Å for metals) and no surface tensions. The values in a vacuum are on the same structures. There most ions with two or more negative charges don't bind their last electrons, which only the basis holds in. CCSD(T) is a composite estimate of its basis limit in a vacuum, with ωB97M-V's solvation energy added: Hartree–Fock in quadruple zeta, MP2's correlation extrapolated from triple and quadruple zeta (both by PySCF), and Psi4's DLPNO-CCSD(T) less its local MP2 in triple zeta, with its normal cut-offs, but for a tight one on pairs and looser ones on triples. The bases are jun-cc-pV(n+d)Z for H, B to F and Al to Cl, cc-pwCVnZ for the d block, and aug-cc-pwCVnZ less its highest diffuse shell for the heavier p block, with core potentials from Cu on. The d block's outer cores and the heavier p block's d shells are correlated, and other cores are frozen. On 14 small reactions of ours, the local approximation was 0.014 eV (0.6% of their mean size) from canonical CCSD(T) on average, and at most 0.04 eV (3%), and bound every complex a little too weakly.", "charges_and_bond_orders": "Charges, Wiberg's bond orders (both in intrinsic atomic orbitals) and frontier levels are ωB97M-V's in SMD. Atoms are numbered by their lines in that point's own structure, and angles are in degrees.", "free_energies": "A free energy adds to each method's energy the zero-point and thermal terms of a rigid rotor and harmonic oscillator, with Grimme's free-rotor entropy for soft modes, at 1 mol/L. Each state is the lowest arrangement that was found for it, with no symmetry number or entropy of conformers, so values are for one bond. Changes of conformer and of hydrogen bonds, the moves of protons away from an intermediate's centre or within the reactants' and products' complexes, and a metal's uptake of water are all taken to be fast.", "barriers_and_rates": "The barrier is the largest rise in free energy along the path, from the separate reactants, their complex, or any intermediate that is reached before that rise's top. B3LYP-D4, with estimated thermal terms, judges which minima off the path are so reached. But where such a minimum seemed deep enough to raise the barrier, and its way in lay within about 30 kJ/mol of that top, ωB97M-V at 25 °C settles it for all methods. Every method's barrier is along the path that is lowest by ωB97M-V, which needn't be its own lowest. Rates are Eyring's, with no tunnelling or recrossing. The continuum is that of pure water at 25 °C at every temperature, which is a rough stand-in for a hot or concentrated bath, and its own entropy is counted in the energy. Bringing molecules together costs a gas's entropy here, so a barrier from the separate reactants probably grows too fast with temperature, by roughly 15 kJ/mol in 100 K, and these rates give no reliable activation energy."}, "known_errors": "These calculations missed their check against measurements, in every method. On 31 measured rates of molecules in water, ωB97M-V's barriers are 13 kJ/mol (17%) off on average, which is over a hundredfold in rate. It orders 49 of 53 clearly different pairs of molecules' rates rightly, but its differences are about as far off as the measured ones are large. Against 19 etch rates of Si, Ge and their compounds, each taken as one site's barrier, it's 27 kJ/mol (30%) off, and orders only 16 of 21 clear pairs rightly, so it doesn't predict selectivities. Its 22 activation energies are 30 kJ/mol (51%) too low on average. No molecule tested an oxidation, fluoride's attack on Si, or any bond of Si or Ge but Si–O, and nothing tested HfO₂, ZrO₂, a low-k film or any III–V compound but AlN. For metals, ωB97M-V's barriers are 15 kJ/mol (29%) too low on average for eight exchanges on dissolved Al and Ga. Against nine etch rates of metals' oxides they are 44 (54%) too low, and order only 8 of 14 clear pairs rightly. In our own tests, three new searches in place of the one, with an earlier and less thorough way of following them up, moved 102 barriers by 4 kJ/mol (6%) on average, 13 of them by over 10, and by at most 26. Converging and vibrating the structures again in a triple-zeta basis on every atom moved 21 smaller cases' barriers by 1.2 kJ/mol (1.4%) on average, and by at most 4. The forces leave out the grid's response. Adding it, on a finer grid, moved 34 structures' free energies by 0.3 kJ/mol on average (0.4% of a typical barrier), and by at most 3.", "separate_reactants": {"about": "The zero of every level is the cluster alone at 1 mol/L, and the etchant together with its waters at 1 mol/L, each in the continuum. Its metal has taken up no more water there, so the other levels include any that it then binds. The etchant's waters are arranged as in a further search, for forms with fewer hydrogen bonds, whose softer vibrations lower the free energy. ", "cluster": {"centre": "Hf6", "centre's_charge": 1.81, "centre's_neighbours": [{"atoms": "Hf6–N5", "group": "NH(Hf), which leaves", "length_ang": 2.059, "bond_order": 0.9, "charge": -1.08, "hydrogen_bonds_accepted": 0}, {"atoms": "Hf6–O7", "group": "OH", "length_ang": 1.986, "bond_order": 0.88, "charge": -0.89, "hydrogen_bonds_accepted": 0, "angle_from_the_leaving_atom": 102}, {"atoms": "Hf6–O8", "group": "OH", "length_ang": 2.0, "bond_order": 0.86, "charge": -0.87, "hydrogen_bonds_accepted": 0, "angle_from_the_leaving_atom": 110}, {"atoms": "Hf6–O9", "group": "OH", "length_ang": 2.008, "bond_order": 0.83, "charge": -0.89, "hydrogen_bonds_accepted": 0, "angle_from_the_leaving_atom": 111}], "highest_filled_eV": -9.522, "lowest_empty_eV": 0.523}, "etchant_with_its_waters": {"molecules": "HF₂⁻ + 3 H₂O", "highest_filled_eV": -11.33, "imaginary_modes_counted_as_real_per_cm": ["52i"]}}, "mechanism": "binding first: the metal takes a new group, beside its waters or in place of one, and the bond breaks afterwards", "lowest_path_found": [{"point": "the reactants' complex", "molecules": "Hf₂H₁₄NO₉⁺ + 2 F⁻", "free_energy_at_25_C_kJ_per_mol": {"ωB97M-V": -141.0, "PBE0-D3(BJ)": -124.1, "r²SCAN-D4": -145.3, "LC-ωPBE-D3(BJ)": -144.1, "ωB97M-V in C-PCM": -171.9}, "energy_without_thermal_terms_by_ωB97M-V_kJ_per_mol": -246.3, "centre": "Hf6", "centre's_charge": 1.79, "centre's_neighbours": [{"atoms": "Hf6–N5", "group": "NH₂(Hf), which leaves", "length_ang": 2.209, "bond_order": 0.57, "charge": -0.98, "hydrogen_bonds_accepted": 0}, {"atoms": "Hf6–O7", "group": "OH₂", "length_ang": 2.238, "bond_order": 0.39, "charge": -0.74, "hydrogen_bonds_accepted": 0, "angle_from_the_leaving_atom": 83}, {"atoms": "Hf6–O8", "group": "OH", "length_ang": 2.056, "bond_order": 0.71, "charge": -0.86, "hydrogen_bonds_accepted": 1, "angle_from_the_leaving_atom": 86}, {"atoms": "Hf6–O9", "group": "OH", "length_ang": 1.996, "bond_order": 0.89, "charge": -0.85, "hydrogen_bonds_accepted": 0, "angle_from_the_leaving_atom": 118}, {"atoms": "Hf6–O13", "group": "OH", "length_ang": 1.976, "bond_order": 0.93, "charge": -0.88, "hydrogen_bonds_accepted": 0, "angle_from_the_leaving_atom": 122}]}, {"point": "saddle 1", "what": "Between the two ends of its descents, Hf6–F11 forms.", "unstable_mode_per_cm": "112i", "that_mode_mostly_changes": ["Hf6–F11"], "free_energy_at_25_C_kJ_per_mol": {"ωB97M-V": -126.7, "PBE0-D3(BJ)": -102.8, "r²SCAN-D4": -128.7, "LC-ωPBE-D3(BJ)": -126.5, "ωB97M-V in C-PCM": -164.9}, "energy_without_thermal_terms_by_ωB97M-V_kJ_per_mol": -234.5, "centre": "Hf6", "centre's_charge": 1.79, "centre's_neighbours": [{"atoms": "Hf6–N5", "group": "NH₂(Hf), which leaves", "length_ang": 2.248, "bond_order": 0.51, "charge": -0.99, "hydrogen_bonds_accepted": 0}, {"atoms": "Hf6–O7", "group": "OH₂", "length_ang": 2.218, "bond_order": 0.42, "charge": -0.74, "hydrogen_bonds_accepted": 0, "angle_from_the_leaving_atom": 80}, {"atoms": "Hf6–O8", "group": "OH", "length_ang": 2.046, "bond_order": 0.73, "charge": -0.86, "hydrogen_bonds_accepted": 1, "angle_from_the_leaving_atom": 83}, {"atoms": "Hf6–O9", "group": "OH", "length_ang": 2.017, "bond_order": 0.83, "charge": -0.9, "hydrogen_bonds_accepted": 0, "angle_from_the_leaving_atom": 145}, {"atoms": "Hf6–F11", "group": "F", "length_ang": 3.026, "bond_order": 0.08, "charge": -0.7, "hydrogen_bonds_accepted": 3, "angle_from_the_leaving_atom": 84}, {"atoms": "Hf6–O13", "group": "OH", "length_ang": 1.978, "bond_order": 0.93, "charge": -0.83, "hydrogen_bonds_accepted": 0, "angle_from_the_leaving_atom": 109}]}, {"point": "intermediate 1", "what": "an intermediate with the bond whole, and a new group other than water on the metal", "molecules": "Hf₂H₁₄NO₉F + F⁻", "free_energy_at_25_C_kJ_per_mol": {"ωB97M-V": -196.2, "PBE0-D3(BJ)": -163.4, "r²SCAN-D4": -190.8, "LC-ωPBE-D3(BJ)": -193.8, "ωB97M-V in C-PCM": -241.9}, "energy_without_thermal_terms_by_ωB97M-V_kJ_per_mol": -309.1, "centre": "Hf6", "centre's_charge": 1.74, "centre's_neighbours": [{"atoms": "Hf6–N5", "group": "NH₂(Hf), which leaves", "length_ang": 2.268, "bond_order": 0.47, "charge": -0.99, "hydrogen_bonds_accepted": 0}, {"atoms": "Hf6–O7", "group": "OH₂", "length_ang": 2.304, "bond_order": 0.33, "charge": -0.73, "hydrogen_bonds_accepted": 0, "angle_from_the_leaving_atom": 80}, {"atoms": "Hf6–O8", "group": "OH", "length_ang": 2.034, "bond_order": 0.77, "charge": -0.87, "hydrogen_bonds_accepted": 1, "angle_from_the_leaving_atom": 88}, {"atoms": "Hf6–O9", "group": "OH", "length_ang": 2.105, "bond_order": 0.6, "charge": -0.87, "hydrogen_bonds_accepted": 1, "angle_from_the_leaving_atom": 96}, {"atoms": "Hf6–F11", "group": "F", "length_ang": 2.031, "bond_order": 0.63, "charge": -0.61, "hydrogen_bonds_accepted": 0, "angle_from_the_leaving_atom": 168}, {"atoms": "Hf6–O13", "group": "OH", "length_ang": 2.06, "bond_order": 0.74, "charge": -0.92, "hydrogen_bonds_accepted": 0, "angle_from_the_leaving_atom": 89}]}, {"point": "saddle 2", "what": "Between the two ends of its descents, Hf6–F11 forms.", "unstable_mode_per_cm": "124i", "that_mode_mostly_changes": ["Hf6–F11"], "free_energy_at_25_C_kJ_per_mol": {"ωB97M-V": -168.4, "PBE0-D3(BJ)": -130.8, "r²SCAN-D4": -164.8, "LC-ωPBE-D3(BJ)": -163.1, "ωB97M-V in C-PCM": -213.2}, "energy_without_thermal_terms_by_ωB97M-V_kJ_per_mol": -279.7, "centre": "Hf6", "centre's_charge": 1.73, "centre's_neighbours": [{"atoms": "Hf6–N5", "group": "NH₂(Hf), which leaves", "length_ang": 2.288, "bond_order": 0.45, "charge": -0.99, "hydrogen_bonds_accepted": 0}, {"atoms": "Hf6–O8", "group": "OH", "length_ang": 2.038, "bond_order": 0.79, "charge": -0.91, "hydrogen_bonds_accepted": 0, "angle_from_the_leaving_atom": 117}, {"atoms": "Hf6–O9", "group": "OH", "length_ang": 2.118, "bond_order": 0.57, "charge": -0.89, "hydrogen_bonds_accepted": 1, "angle_from_the_leaving_atom": 95}, {"atoms": "Hf6–F10", "group": "F", "length_ang": 2.052, "bond_order": 0.58, "charge": -0.64, "hydrogen_bonds_accepted": 0, "angle_from_the_leaving_atom": 81}, {"atoms": "Hf6–F11", "group": "F", "length_ang": 2.745, "bond_order": 0.13, "charge": -0.69, "hydrogen_bonds_accepted": 1, "angle_from_the_leaving_atom": 67}, {"atoms": "Hf6–O12", "group": "OH₂", "length_ang": 2.38, "bond_order": 0.29, "charge": -0.72, "hydrogen_bonds_accepted": 0, "angle_from_the_leaving_atom": 74}, {"atoms": "Hf6–O13", "group": "OH", "length_ang": 2.053, "bond_order": 0.77, "charge": -0.9, "hydrogen_bonds_accepted": 0, "angle_from_the_leaving_atom": 150}]}, {"point": "intermediate 2", "what": "an intermediate with the bond whole, and a new group other than water on the metal", "molecules": "Hf₂H₁₂NO₈F₂⁻ + H₂O", "free_energy_at_25_C_kJ_per_mol": {"ωB97M-V": -238.4, "PBE0-D3(BJ)": -203.5, "r²SCAN-D4": -230.2, "LC-ωPBE-D3(BJ)": -237.4, "ωB97M-V in C-PCM": -292.1}, "energy_without_thermal_terms_by_ωB97M-V_kJ_per_mol": -340.3, "centre": "Hf6", "centre's_charge": 1.78, "centre's_neighbours": [{"atoms": "Hf6–N5", "group": "NH₂(Hf), which leaves", "length_ang": 2.259, "bond_order": 0.48, "charge": -1.0, "hydrogen_bonds_accepted": 0}, {"atoms": "Hf6–O7", "group": "OH", "length_ang": 2.02, "bond_order": 0.82, "charge": -0.88, "hydrogen_bonds_accepted": 0, "angle_from_the_leaving_atom": 98}, {"atoms": "Hf6–O8", "group": "OH", "length_ang": 2.101, "bond_order": 0.58, "charge": -0.85, "hydrogen_bonds_accepted": 2, "angle_from_the_leaving_atom": 86}, {"atoms": "Hf6–O9", "group": "OH₂", "length_ang": 2.277, "bond_order": 0.35, "charge": -0.74, "hydrogen_bonds_accepted": 0, "angle_from_the_leaving_atom": 80}, {"atoms": "Hf6–F10", "group": "F", "length_ang": 2.022, "bond_order": 0.64, "charge": -0.6, "hydrogen_bonds_accepted": 0, "angle_from_the_leaving_atom": 161}, {"atoms": "Hf6–F11", "group": "F", "length_ang": 2.022, "bond_order": 0.63, "charge": -0.61, "hydrogen_bonds_accepted": 0, "angle_from_the_leaving_atom": 90}]}, {"point": "held point 1", "what": "No lower saddle was found for this part, in which Hf6–N5 breaks. In its place this is the structure relaxed with N5–Hf6 held apart, from which DFT falls to the bonded side when it's let go.", "force_left_on_that_bond_eV_per_ang": 0.14, "free_energy_at_25_C_kJ_per_mol": {"ωB97M-V": -173.2, "PBE0-D3(BJ)": -143.5, "r²SCAN-D4": -170.5, "LC-ωPBE-D3(BJ)": -167.1, "ωB97M-V in C-PCM": -227.3}, "energy_without_thermal_terms_by_ωB97M-V_kJ_per_mol": -269.4, "centre": "Hf6", "centre's_charge": 1.83, "centre's_neighbours": [{"atoms": "Hf6–N5", "group": "NH₂(Hf), which leaves", "length_ang": 3.385, "bond_order": 0.07, "charge": -1.0, "hydrogen_bonds_accepted": 0}, {"atoms": "Hf6–O7", "group": "OH", "length_ang": 1.991, "bond_order": 0.88, "charge": -0.86, "hydrogen_bonds_accepted": 0, "angle_from_the_leaving_atom": 173}, {"atoms": "Hf6–O8", "group": "OH", "length_ang": 2.073, "bond_order": 0.65, "charge": -0.88, "hydrogen_bonds_accepted": 1, "angle_from_the_leaving_atom": 81}, {"atoms": "Hf6–O9", "group": "OH", "length_ang": 2.077, "bond_order": 0.63, "charge": -0.87, "hydrogen_bonds_accepted": 1, "angle_from_the_leaving_atom": 79}, {"atoms": "Hf6–F10", "group": "F", "length_ang": 2.022, "bond_order": 0.63, "charge": -0.61, "hydrogen_bonds_accepted": 0, "angle_from_the_leaving_atom": 80}, {"atoms": "Hf6–F11", "group": "F", "length_ang": 2.012, "bond_order": 0.62, "charge": -0.61, "hydrogen_bonds_accepted": 0, "angle_from_the_leaving_atom": 66}]}, {"point": "the products' complex", "molecules": "HfH₉NO₅ + HfH₅O₄F₂⁻", "free_energy_at_25_C_kJ_per_mol": {"ωB97M-V": -292.2, "PBE0-D3(BJ)": -256.7, "r²SCAN-D4": -288.6, "LC-ωPBE-D3(BJ)": -290.6, "ωB97M-V in C-PCM": -352.1}, "energy_without_thermal_terms_by_ωB97M-V_kJ_per_mol": -389.1, "centre": "Hf6", "centre's_charge": 1.76, "centre's_neighbours": [{"atoms": "Hf6–N5", "group": "NH₃(Hf), which leaves", "length_ang": 6.545, "bond_order": 0, "charge": -0.81, "hydrogen_bonds_accepted": 0}, {"atoms": "Hf6–O7", "group": "OH", "length_ang": 2.101, "bond_order": 0.6, "charge": -0.87, "hydrogen_bonds_accepted": 1}, {"atoms": "Hf6–O8", "group": "OH", "length_ang": 2.037, "bond_order": 0.78, "charge": -0.91, "hydrogen_bonds_accepted": 0}, {"atoms": "Hf6–O9", "group": "OH", "length_ang": 2.07, "bond_order": 0.68, "charge": -0.89, "hydrogen_bonds_accepted": 1}, {"atoms": "Hf6–F10", "group": "F", "length_ang": 2.033, "bond_order": 0.59, "charge": -0.63, "hydrogen_bonds_accepted": 0}, {"atoms": "Hf6–F11", "group": "F", "length_ang": 2.042, "bond_order": 0.59, "charge": -0.63, "hydrogen_bonds_accepted": 0}, {"atoms": "Hf6–O12", "group": "OH₂", "length_ang": 2.278, "bond_order": 0.35, "charge": -0.73, "hydrogen_bonds_accepted": 0}]}], "barrier": {"at_25_C_kJ_per_mol": {"ωB97M-V": 65.3, "PBE0-D3(BJ)": 59.9, "r²SCAN-D4": 59.6, "LC-ωPBE-D3(BJ)": 70.3, "ωB97M-V in C-PCM": 64.8}, "range_over_the_methods_kJ_per_mol": 10.7, "that_range_as_percent_of_ωB97M-V's_barrier": 16, "by_ωB97M-V_it_runs": "from intermediate 2 to held point 1", "its_parts_by_ωB97M-V_kJ_per_mol": {"energy_in_a_vacuum": 54.9, "the_continuum": 16.0, "zero_point_energy": -4.0, "thermal_enthalpy": 0.0, "minus_T_times_entropy": -1.6}, "the_same_rise_by_the_structures'_B3LYP-D4_kJ_per_mol": 55.3}, "rates": [{"celsius": 25, "barrier_by_ωB97M-V_kJ_per_mol": 65.3, "log10_of_the_rate_per_second_with_1_mol_per_L_of_etchant": {"ωB97M-V": 1.4, "PBE0-D3(BJ)": 2.3, "r²SCAN-D4": 2.3, "LC-ωPBE-D3(BJ)": 0.5, "ωB97M-V in C-PCM": 1.4}}, {"celsius": 80, "barrier_by_ωB97M-V_kJ_per_mol": 65.1, "log10_of_the_rate_per_second_with_1_mol_per_L_of_etchant": {"ωB97M-V": 3.2, "PBE0-D3(BJ)": 4.0, "r²SCAN-D4": 4.1, "LC-ωPBE-D3(BJ)": 2.5, "ωB97M-V in C-PCM": 3.3}}], "net_reaction": {"about": "That bond's reaction with the neutral reagent, between separate molecules in the continuum with no explicit water, each at 1 mol/L but for water, which is pure. Against eight measured equilibria, ωB97M-V's net reactions are 28 kJ/mol (109%) too favourable for the four in which HF replaces a borate's OH, and 6 (47%) off on average for the rest. Against the NBS tables (Wagman et al., J. Phys. Chem. Ref. Data 11, Suppl. 2, 1982), ωB97M-V in SMD hydrates a lone HF 14 kJ/mol (43%) too weakly, and a water 4 kJ/mol (16%) too strongly, which by itself makes the side with HF too high.", "smiles": "F + [OH][Hf]([OH])([OH])[NH][Hf]([OH])([OH])[OH] >> [NH2][Hf]([OH])([OH])[OH] + [OH][Hf]([OH])([OH])[F]", "free_energy_at_25_C_kJ_per_mol": {"ωB97M-V": -119.1, "PBE0-D3(BJ)": -113.5, "r²SCAN-D4": -119.6, "LC-ωPBE-D3(BJ)": -123.5, "CCSD(T)": -112.6, "ωB97M-V in C-PCM": -116.0}, "energy_without_thermal_terms_by_ωB97M-V_kJ_per_mol": -100.9}, "other_saddles_or_held_points": {"about": "These are the structures' own B3LYP-D4 energies, with no thermal terms, above the reactants' complex. None is on the paths above.", "list": [{"between": ["the products' complex", "intermediate 1"], "is_a_saddle": true, "energy_kJ_per_mol": 17.3, "changing_bonds_ang": ["N–Hf 3.31"]}]}, "starts_in_the_search": 10786, "doubts": ["Some of these results are doubtful; see the notes after them."], "series": ["M(OH)₃–NHM(OH)₃, in which what changes is the element M", "Hf(OH)₃–NHHf(OH)₃ with each etchant"], "structures_ang": {"the separate cluster": ["O 2.232 0.226 0.651", "Hf 1.220 0.560 -1.059", "O 1.689 -0.784 -2.447", "O 1.539 2.410 -1.740", "N -0.755 0.407 -0.520", "Hf -1.513 -0.475 1.179", "O 0.118 -0.719 2.287", "O -2.917 0.690 1.996", "O -2.389 -2.227 0.737", "H 3.111 -0.177 0.692", "H 1.105 -1.421 -2.881", "H 1.781 2.649 -2.646", "H -1.417 0.943 -1.093", "H 0.967 -0.441 1.878", "H -2.789 1.306 2.732", "H -1.982 -2.946 0.234"], "the reactants' complex": ["O -2.264 2.441 -0.137", "Hf -0.710 1.569 -1.077", "O -1.379 1.770 -2.988", "O -1.796 -0.371 -0.851", "N 0.317 0.914 0.922", "Hf 1.284 -1.052 1.205", "O -0.485 -1.425 2.523", "O 2.670 -0.395 -0.164", "O 2.482 -1.285 2.785", "F -2.607 -1.236 1.362", "F -0.385 -2.061 -2.166", "O 0.831 0.181 -2.027", "O 0.742 -2.631 0.150", "O 0.559 3.137 -1.109", "H -3.099 2.009 0.087", "H -0.911 1.450 -3.771", "H -1.359 -1.129 -1.341", "H 1.023 1.639 1.091", "H -1.427 -1.351 2.060", "H 3.283 0.330 0.026", "H 2.718 -2.125 3.202", "H 0.437 -0.733 -2.191", "H 1.629 0.020 -1.449", "H -0.534 -0.931 3.357", "H 0.319 -2.516 -0.742", "H -2.132 -0.720 0.042", "H -0.395 1.063 1.643", "H 1.187 3.439 -0.441"], "saddle 1": ["O 2.984 1.122 -1.034", "Hf 0.997 1.416 -1.183", "O 0.784 1.060 -3.156", "O -1.225 1.515 -0.808", "N 0.527 -0.820 -0.778", "Hf -0.212 -1.756 1.127", "O -2.081 -1.794 -0.066", "O 1.535 -1.015 1.893", "O -1.363 -1.486 2.761", "F -2.534 -0.337 -1.938", "F -1.379 0.984 1.664", "O 1.047 1.525 1.126", "O 0.118 -3.706 1.051", "O 0.957 3.445 -1.204", "H 3.506 1.101 -0.221", "H 0.679 1.747 -3.828", "H -1.762 0.825 -1.316", "H -0.078 -1.105 -1.555", "H -2.899 -1.901 0.443", "H 1.717 -1.099 2.841", "H -1.672 -0.559 2.790", "H 1.455 0.690 1.478", "H 0.102 1.441 1.467", "H -2.306 -1.178 -0.898", "H 0.937 -4.159 1.294", "H -1.423 1.336 0.165", "H 1.421 -1.291 -0.962", "H 0.167 3.998 -1.152"], "intermediate 1": ["O 1.302 1.585 -1.768", "Hf -0.619 1.432 -1.217", "O -1.201 3.390 -1.169", "O -2.590 0.738 -0.216", "N -0.144 -0.761 -0.726", "Hf 1.649 -1.425 0.494", "O 0.000 -1.629 2.091", "O 2.824 -0.801 -1.043", "O 1.965 0.413 1.471", "F -1.855 0.103 2.123", "F 2.980 -2.260 1.781", "O -0.165 1.751 0.985", "O 1.264 -3.372 -0.058", "O -1.467 1.030 -3.004", "H 1.927 0.849 -1.605", "H -1.144 3.954 -0.386", "H -3.288 1.411 -0.188", "H 0.004 -1.167 -1.656", "H -0.756 -0.951 2.121", "H 2.934 -1.329 -1.846", "H 2.157 0.445 2.419", "H 0.729 1.313 1.211", "H -0.808 1.254 1.556", "H -0.418 -2.503 2.124", "H 0.556 -3.596 -0.678", "H -2.439 0.436 0.739", "H -0.985 -1.228 -0.375", "H -2.411 0.917 -3.179"], "saddle 2": ["O -3.199 -1.492 -0.177", "Hf -1.918 0.042 -0.360", "O -1.249 -0.337 -2.273", "O -0.581 1.868 -0.708", "N -0.187 -1.240 0.371", "Hf 2.015 -0.627 0.460", "O -1.631 0.690 1.747", "O 2.959 -0.841 2.254", "O 1.634 1.456 0.447", "F 2.267 -2.625 0.067", "F 0.582 0.251 2.630", "O 1.380 -0.521 -1.831", "O 3.797 -0.286 -0.501", "O -3.441 1.395 -0.511", "H -4.163 -1.459 -0.249", "H -1.590 -1.119 -2.730", "H -0.441 2.101 -1.638", "H -0.381 -1.577 1.320", "H -1.946 1.570 2.002", "H 2.354 -0.502 2.937", "H 1.357 1.675 1.353", "H 0.415 -0.441 -2.087", "H 1.869 0.111 -2.379", "H -0.682 0.536 2.178", "H 3.979 -0.648 -1.379", "H 0.357 1.746 -0.286", "H -0.217 -2.080 -0.215", "H -3.338 2.353 -0.443"], "intermediate 2": ["O 0.903 1.053 -2.324", "Hf -0.170 1.784 -0.692", "O 1.000 3.378 -0.296", "O -1.545 2.792 -1.823", "N 1.149 0.239 0.433", "Hf 0.652 -1.676 1.523", "O 2.208 -2.792 0.880", "O -0.535 -2.142 -0.147", "O -0.978 -0.319 2.352", "F -0.335 -3.040 2.643", "F 1.754 -1.071 3.106", "O 1.018 -1.693 -2.456", "O -1.630 0.034 -0.967", "O -1.195 1.908 1.165", "H 0.633 1.377 -3.195", "H 0.937 3.973 0.463", "H -2.281 2.374 -2.290", "H 1.898 -0.012 -0.222", "H 2.213 -3.252 0.029", "H -1.281 -0.870 -0.654", "H -1.852 -0.692 2.543", "H -1.118 0.605 1.907", "H -1.070 -2.946 -0.194", "H 0.488 -1.938 -1.667", "H -2.500 0.153 -0.557", "H 1.001 -0.703 -2.444", "H 1.614 0.833 1.130", "H -0.978 2.644 1.754"], "held point 1": ["O 0.959 0.757 1.236", "Hf -0.369 1.755 -0.306", "O -1.255 2.713 -1.869", "O 1.563 2.407 -0.948", "N -1.973 0.461 0.196", "Hf -0.993 -2.616 1.212", "O -0.636 -4.499 1.749", "O 0.428 -2.310 -0.266", "O 0.193 -1.398 2.405", "F -2.515 -2.285 2.500", "F -2.342 -2.646 -0.281", "O 2.473 0.755 -2.778", "O 0.127 -0.068 -1.620", "O -0.782 3.122 1.135", "H 0.687 -0.103 1.715", "H -0.762 3.326 -2.431", "H 1.604 3.322 -1.261", "H -2.627 0.630 0.961", "H 0.082 -5.026 1.370", "H 0.962 0.052 -2.134", "H -0.115 -1.192 3.299", "H 1.921 0.750 1.122", "H 1.355 -2.250 0.009", "H 3.256 0.295 -2.442", "H 0.223 -0.941 -1.126", "H 2.253 1.451 -2.085", "H -2.331 -0.325 -0.348", "H -1.386 3.863 0.987"], "the products' complex": ["O 0.320 -1.889 -2.995", "Hf 0.904 -0.347 -1.790", "O -0.070 -1.614 -0.152", "O -0.735 0.812 -1.896", "N 2.765 -1.821 -1.304", "Hf -1.852 1.311 2.118", "O -0.828 -0.521 2.023", "O -3.660 0.694 2.825", "O -2.519 1.051 0.176", "F -2.228 3.309 2.136", "F -1.110 1.499 4.010", "O 0.100 2.106 1.254", "O 1.695 0.665 -0.136", "O 2.047 0.614 -3.171", "H 0.546 -2.827 -2.953", "H -0.764 -2.230 -0.430", "H -0.380 -1.180 0.729", "H 3.596 -1.328 -0.968", "H -0.234 -0.777 2.742", "H 2.405 0.340 0.433", "H -3.355 0.622 -0.051", "H -1.402 0.905 -1.172", "H -3.864 0.626 3.768", "H 0.138 3.009 0.907", "H 0.747 1.533 0.697", "H 2.530 -2.514 -0.589", "H 3.056 -2.348 -2.132", "H 2.153 0.301 -4.079"]}, "notes_on_the_results": {"doubts": ["The highest point of the climb is held point 1, and no saddle, so the barrier is only a rough one."]}, "run_times": ["search by a learned potential (OrbMol-v2) plus a model of solvation (28 atoms): 601 s on 32 vCPUs (AMD EPYC).", "convergence of saddles, with the descents to their ends, by B3LYP-D4 in C-PCM water, in PySCF, 6 runs (28 atoms): 995 to 1,668 s each on 16 vCPUs (AMD EPYC, Intel Xeon).", "relaxation of the lowest candidates by B3LYP-D4 in C-PCM water, in PySCF, 6 runs (28 atoms): 256 to 776 s each on 16 vCPUs (AMD EPYC, Intel Xeon).", "search by a learned potential (OrbMol-v2) plus a model of solvation, 8 runs (10 to 28 atoms): 53 to 1,894 s each on 16 vCPUs (AMD EPYC, Intel Xeon).", "vibrations by B3LYP-D4 in C-PCM water, in PySCF, 7 runs (28 atoms): 841 to 1,336 s each on 32 vCPUs (AMD EPYC, Intel Xeon).", "def2-TZVPD single points in PySCF, in four functionals in SMD water, and in ωB97M-V also in C-PCM and a vacuum, 9 runs (28 atoms): 761 to 1,196 s each on 8 vCPUs (AMD EPYC, Intel Xeon).", "relaxation of the lowest candidates by B3LYP-D4 in C-PCM water, in PySCF (16 atoms): 346 s on 8 vCPUs (AMD EPYC).", "vibrations by B3LYP-D4 in C-PCM water, in PySCF (16 atoms): 328 s on 16 vCPUs (AMD EPYC).", "relaxation of the lowest candidates by B3LYP-D4 in C-PCM water, in PySCF, 8 runs (2 to 12 atoms): 12 to 279 s each on 4 vCPUs (AMD EPYC, Intel Xeon).", "vibrations by B3LYP-D4 in C-PCM water, in PySCF, 7 runs (2 to 12 atoms): 7 to 259 s each on 4 vCPUs (AMD EPYC, Intel Xeon).", "def2-TZVPD single points in PySCF, in four functionals in SMD water, and in ωB97M-V also in C-PCM and a vacuum, 7 runs (2 to 16 atoms): 11 to 563 s each on 4 vCPUs (AMD EPYC, Intel Xeon).", "search by a learned potential (OrbMol-v2) plus a model of solvation, 3 runs (2 to 10 atoms): 11 to 249 s each on 4 vCPUs (AMD EPYC)."]}